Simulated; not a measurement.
{"formula": "NaMgCo2F8", "space_group": "Cmmm", "property": "Bader charges", "method": {"name": "r²SCAN+U (U = 2.3 eV on Co), with Bader's analysis of the density", "program": "our DFT code", "known_error": "In our tests on over 100 crystals, our DFT code's and VASP's mean charges of an element differed by 0.01 e in the median, and by about 0.3 e at most, in perchlorates, where our DFT code's match a calculation with all the electrons."}, "notes": ["Sites are numbered by element in the order of the structure's list, and are given only where an element's atoms differ by 0.05 e or more.", "A Bader charge is not an oxidation state: in a salt it's usually smaller, and in an alloy it also counts how the atoms share the space.", "Our own script averages the atoms' charges, and gives any maximum of the density on a bond between two like atoms of a non-metal or metalloid to those atoms.", "The remaining notes are on the crystal's structure and ground state.", "In our tests on five chlorides and bromides, the gap in r²SCAN with a U was up to 1.5 eV too narrow. We have tested no fluoride, whose gap may be several eV too narrow.", "r²SCAN+U can choose the wrong magnetic order, or give one to a crystal that really has none."], "values": {"mean_charges_e": {"Na": 0.9, "Mg": 1.8, "Co": 1.8, "F": -0.79}, "charges_of_unlike_sites_e": {"F1": -0.75, "F2": -0.8, "F3": -0.8}, "mean_basin_volumes_Å3": {"Na": 7.3, "Mg": 4.5, "Co": 8.4, "F": 13.9}}, "structure": {"cell": {"a": 6.544, "b": 6.753, "c": 6.324}, "sites": [["Na", "2a", 0, 0, 0], ["Mg", "2d", 0, 0, 0.5], ["Co", "4l", 0, 0.5, 0.2512], ["F", "4i", 0, 0.3226, 0], ["F", "4j", 0, 0.3038, 0.5], ["F", "8o", 0.2086, 0, 0.2746]], "relaxed_in": "r²SCAN+U (U = 2.3 eV on Co)", "starting_structure": "a calculated one from the Alexandria database"}, "ground_state": {"method": "r²SCAN+U", "program": "our DFT code", "energy_above_hull_meV_per_atom": 30, "magnetic_order": "antiferromagnetic"}, "run_times": {"this_property": ["Our DFT code, r²SCAN+U single point with Bader charges (24 atoms, 128 k-points, spin-polarised): 52 s on 16 vCPUs (Intel Xeon)."]}}